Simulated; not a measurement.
{"formula": "Ba4GaBr3", "space_group": "P2/c", "property": "electric field gradients and quadrupole couplings", "method": {"name": "r²SCAN+rVV10", "program": "dft", "known_error": "In our tests on 74 crystals, none a known magnet or with a U, 83 quadrupole couplings lay typically 10% from the measured ones, but small ones can be far off, and in four salts with nearly degenerate d orbitals Fe's Mössbauer splittings were mostly 1.6 to 3 times too large."}, "notes": ["The gradients are for atoms at rest. Vzz is the tensor's principal value of largest size. A coupling is the size of eQVzz/h, for the isotope's tabulated quadrupole moment Q (Stone, IAEA, INDC(NDS)-0833, 2021). A site's number counts its element's sites in the structure's order.", "The gradients are those of the magnetic state, whose order, uneven filling of the orbitals or slight distortion can give a site a gradient or an asymmetry that the structure's symmetry forbids. Where it makes a site's atoms differ, the largest is given. An NQR line leaves out the hyperfine field of that order, which would split it.", "The remaining notes are on the crystal's structure and ground state.", "Without a U, r²SCAN+rVV10 can turn an insulating oxide or halide with moments into a metal."], "caution": "Some of these results are doubtful; see the notes after them.", "structure": {"cell": {"a": 8.156, "b": 9.542, "c": 8.297, "beta": 109.01}, "sites": [["Ba", "4g", 0.2425, 0.1157, 0.004], ["Ba", "4g", 0.2375, 0.3681, 0.4858], ["Ga", "2e", 0, 0.1324, 0.25], ["Br", "2e", 0, 0.6253, 0.25], ["Br", "2f", 0.5, 0.3864, 0.25], ["Br", "2f", 0.5, 0.8577, 0.25]], "relaxed_in": "r²SCAN+rVV10", "starting_structure": "a calculated one from the Alexandria database"}, "values": {"sites": {"Ba1": {"Vzz_1e21_V_per_m2": 7.69, "asymmetry": 0.74, "isotope": "137Ba", "quadrupole_coupling_size_MHz": 43.9, "highest_NQR_line_MHz": 23.9}, "Ba2": {"Vzz_1e21_V_per_m2": -7.37, "asymmetry": 0.22, "isotope": "137Ba", "quadrupole_coupling_size_MHz": 42.1, "highest_NQR_line_MHz": 21.2}, "Ga": {"Vzz_1e21_V_per_m2": 3.07, "asymmetry": 0.27, "isotope": "69Ga", "quadrupole_coupling_size_MHz": 12.7, "highest_NQR_line_MHz": 6.41}, "Br1": {"Vzz_1e21_V_per_m2": 2.62, "asymmetry": 0.93, "Vzz_axis": "at 62° to its shortest bond (to Ba)", "isotope": "79Br", "quadrupole_coupling_size_MHz": 19.5, "highest_NQR_line_MHz": 11.1}, "Br2": {"Vzz_1e21_V_per_m2": -2.06, "asymmetry": 0.92, "Vzz_axis": "at 40° to its shortest bond (to Ba)", "isotope": "79Br", "quadrupole_coupling_size_MHz": 15.4, "highest_NQR_line_MHz": 8.7}, "Br3": {"Vzz_1e21_V_per_m2": -2.38, "asymmetry": 0.13, "Vzz_axis": "at 46° to its shortest bond (to Ba)", "isotope": "79Br", "quadrupole_coupling_size_MHz": 17.8, "highest_NQR_line_MHz": 8.92}}}, "ground_state": {"method": "r²SCAN+rVV10", "program": "dft", "energy_above_hull_meV_per_atom": 26, "magnetic_order": "ferromagnetic", "kind_of_order_is_decided_in_this_method": false}, "notes_on_the_results": {"notes": ["By Löwdin's projections, Br1's p orbital along the axis of Vzz holds 1.79 electrons, and the two across it 1.78 each on average; Br2's p orbital along the axis of Vzz holds 1.79 electrons, and the two across it 1.79 each on average; Br3's p orbital along the axis of Vzz holds 1.79 electrons, and the two across it 1.79 each on average. These counts move charge from anions to cations, so they compare only between sites with like neighbours, and to about 0.03 electron. In our tests an imbalance of under 0.2 electron followed the gradient poorly.", "At Ba1, Ba2 and Ga, a coarser mesh of k-points may change the gradient by up to a quarter, or by 0.04 × 10²¹ V/m² where it is small.", "Where the asymmetry is near 1, Vzz's sign and axis say little.", "The remaining notes are on the crystal's structure and ground state.", "The magnetic order is undecided, since the lowest states are too close to rank with confidence. DFT often gives a metal weak moments that the real one lacks, so this one's may not be real."]}, "run_times": {"this_property": ["r²SCAN+rVV10 single point with electric field gradients, 2 runs (16 atoms, spin-polarised): 86 s (144 k-points) and 3.3 min (320 k-points) on 16 vCPUs (Intel Xeon).", "r²SCAN+rVV10 single point (16 atoms, 144 k-points, spin-polarised): 1.8 min on 16 vCPUs (Intel Xeon).", "Together these used 1.7 vCPU-hours."]}}